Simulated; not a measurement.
{"series": "dissociative adsorption, as the site changes (reaction: AsH₂C(CH₃)₃(g) → AsHC(CH₃)₃* + H*; crystal: Si; face: (001)-2×1 with rebonded SB steps; cover of the other sites: none)", "what_changes": "the site", "about": "These values are gathered from the members' own records, and the series may have further members that aren't given here. A pair of members is compared in the methods that have both. The methods disagree on it if two put it in opposite orders, each by more than any stated margin, and it's otherwise too close to tell if one is within that margin. Signs are counted likewise. A percentage is null where the mean size is within the margin. Agreement between methods doesn't show that they're right.", "quantities": [{"quantity": "the barrier from the lowest earlier minimum on the surface to the saddle, in eV", "methods_and_checks": ["Plane-wave PAW DFT on slabs in the DFT code, with no zero-point terms. A learned potential proposed the structures, r²SCAN+rVV10 converged them, and any other method is a single point on those. This sort of step missed our check against measurements. Against 3 measured activation energies of hydrides' and HCl's sticking on Si(001) and Ge(001), with zero-point terms added and the lowest of our mechanisms for each, r²SCAN+rVV10 was off by 0.33 eV on average (98% of their mean size), and too low in each. On the same structures the error was 0.26 eV (77%) in HSE06-D3(BJ), 0.21 eV (62%) in rev-vdW-DF2, 0.19 eV (57%) in RPBE. An apparent activation energy of sticking is only a rough measure of the saddle's energy from the gas. RPBE has no dispersion term, so can put a state that dispersion binds, as it does a large adsorbed molecule, far too high. The methods' agreement is therefore also counted without it."], "members": [{"member": "at the two atoms of the upper terrace's last dimer (bare Si and bare Si)", "note": "Its own record lists a doubt. In one of its states a bare dimer is flat, and the methods disagree on what that costs.", "r²SCAN+rVV10": 0.85, "HSE06-D3(BJ)": 0.93, "rev-vdW-DF2": 0.75, "RPBE": 0.64}, {"member": "at two neighbouring rebonded atoms at a step's foot (bare Si and bare Si)", "note": "Its own record lists a doubt.", "r²SCAN+rVV10": 0.21, "HSE06-D3(BJ)": 0.24, "rev-vdW-DF2": 0.21, "RPBE": 0.22}], "agreement": {"margin": 0.03, "all methods but RPBE": {"on_each_member's_sign": {"agree": 2, "disagree": 0}, "on_each_pair's_order": {"agree": 1, "disagree": 0}}, "all methods": {"on_each_member's_sign": {"agree": 2, "disagree": 0}, "on_each_pair's_order": {"agree": 1, "disagree": 0}}, "HSE06-D3(BJ) against r²SCAN+rVV10": {"on_each_member's_sign": {"agree": 2, "disagree": 0}, "on_each_pair's_order": {"agree": 1, "disagree": 0}, "mean_difference": 0.055, "mean_absolute_difference_as_percent_of_the_mean_size": 10.4, "mean_absolute_difference_in_changes_between_members_as_percent_of_their_mean_size": 7.8}, "rev-vdW-DF2 against r²SCAN+rVV10": {"on_each_member's_sign": {"agree": 2, "disagree": 0}, "on_each_pair's_order": {"agree": 1, "disagree": 0}, "mean_difference": -0.05, "mean_absolute_difference_as_percent_of_the_mean_size": 9.4, "mean_absolute_difference_in_changes_between_members_as_percent_of_their_mean_size": 15.6}, "RPBE against r²SCAN+rVV10": {"on_each_member's_sign": {"agree": 2, "disagree": 0}, "on_each_pair's_order": {"agree": 1, "disagree": 0}, "mean_difference": -0.1, "mean_absolute_difference_as_percent_of_the_mean_size": 20.8, "mean_absolute_difference_in_changes_between_members_as_percent_of_their_mean_size": 34.4}}}, {"quantity": "the largest rise on the whole way from the reactants to the products, any desorption included, in eV", "methods_and_checks": ["Plane-wave PAW DFT on slabs in the DFT code, with no zero-point terms. A learned potential proposed the structures, r²SCAN+rVV10 converged them, and any other method is a single point on those. This sort of step missed our check against measurements. Against 3 measured activation energies of hydrides' and HCl's sticking on Si(001) and Ge(001), with zero-point terms added and the lowest of our mechanisms for each, r²SCAN+rVV10 was off by 0.33 eV on average (98% of their mean size), and too low in each. On the same structures the error was 0.26 eV (77%) in HSE06-D3(BJ), 0.21 eV (62%) in rev-vdW-DF2, 0.19 eV (57%) in RPBE. An apparent activation energy of sticking is only a rough measure of the saddle's energy from the gas. RPBE has no dispersion term, so can put a state that dispersion binds, as it does a large adsorbed molecule, far too high. The methods' agreement is therefore also counted without it."], "members": [{"member": "at the two atoms of the upper terrace's last dimer (bare Si and bare Si)", "note": "Its own record lists a doubt. In one of its states a bare dimer is flat, and the methods disagree on what that costs.", "r²SCAN+rVV10": 0.85, "HSE06-D3(BJ)": 0.93, "rev-vdW-DF2": 0.75, "RPBE": 0.64}, {"member": "at two neighbouring rebonded atoms at a step's foot (bare Si and bare Si)", "note": "Its own record lists a doubt.", "r²SCAN+rVV10": 0.21, "HSE06-D3(BJ)": 0.24, "rev-vdW-DF2": 0.21, "RPBE": 0.22}], "agreement": {"margin": 0.03, "all methods but RPBE": {"on_each_member's_sign": {"agree": 2, "disagree": 0}, "on_each_pair's_order": {"agree": 1, "disagree": 0}}, "all methods": {"on_each_member's_sign": {"agree": 2, "disagree": 0}, "on_each_pair's_order": {"agree": 1, "disagree": 0}}, "HSE06-D3(BJ) against r²SCAN+rVV10": {"on_each_member's_sign": {"agree": 2, "disagree": 0}, "on_each_pair's_order": {"agree": 1, "disagree": 0}, "mean_difference": 0.055, "mean_absolute_difference_as_percent_of_the_mean_size": 10.4, "mean_absolute_difference_in_changes_between_members_as_percent_of_their_mean_size": 7.8}, "rev-vdW-DF2 against r²SCAN+rVV10": {"on_each_member's_sign": {"agree": 2, "disagree": 0}, "on_each_pair's_order": {"agree": 1, "disagree": 0}, "mean_difference": -0.05, "mean_absolute_difference_as_percent_of_the_mean_size": 9.4, "mean_absolute_difference_in_changes_between_members_as_percent_of_their_mean_size": 15.6}, "RPBE against r²SCAN+rVV10": {"on_each_member's_sign": {"agree": 2, "disagree": 0}, "on_each_pair's_order": {"agree": 1, "disagree": 0}, "mean_difference": -0.1, "mean_absolute_difference_as_percent_of_the_mean_size": 20.8, "mean_absolute_difference_in_changes_between_members_as_percent_of_their_mean_size": 34.4}}}, {"quantity": "the saddle's energy from the gas, in eV", "methods_and_checks": ["Plane-wave PAW DFT on slabs in the DFT code, with no zero-point terms. A learned potential proposed the structures, r²SCAN+rVV10 converged them, and any other method is a single point on those. This sort of step missed our check against measurements. Against 3 measured activation energies of hydrides' and HCl's sticking on Si(001) and Ge(001), with zero-point terms added and the lowest of our mechanisms for each, r²SCAN+rVV10 was off by 0.33 eV on average (98% of their mean size), and too low in each. On the same structures the error was 0.26 eV (77%) in HSE06-D3(BJ), 0.21 eV (62%) in rev-vdW-DF2, 0.19 eV (57%) in RPBE. An apparent activation energy of sticking is only a rough measure of the saddle's energy from the gas. RPBE has no dispersion term, so can put a state that dispersion binds, as it does a large adsorbed molecule, far too high. The methods' agreement is therefore also counted without it."], "members": [{"member": "at the two atoms of the upper terrace's last dimer (bare Si and bare Si)", "note": "Its own record lists a doubt. In one of its states a bare dimer is flat, and the methods disagree on what that costs.", "r²SCAN+rVV10": -0.79, "HSE06-D3(BJ)": -0.99, "rev-vdW-DF2": -0.68, "RPBE": -0.09}, {"member": "at two neighbouring rebonded atoms at a step's foot (bare Si and bare Si)", "note": "Its own record lists a doubt.", "r²SCAN+rVV10": -1.5, "HSE06-D3(BJ)": -1.73, "rev-vdW-DF2": -1.29, "RPBE": -0.38}], "agreement": {"margin": 0.03, "all methods but RPBE": {"on_each_member's_sign": {"agree": 2, "disagree": 0}, "on_each_pair's_order": {"agree": 1, "disagree": 0}}, "all methods": {"on_each_member's_sign": {"agree": 2, "disagree": 0}, "on_each_pair's_order": {"agree": 1, "disagree": 0}}, "HSE06-D3(BJ) against r²SCAN+rVV10": {"on_each_member's_sign": {"agree": 2, "disagree": 0}, "on_each_pair's_order": {"agree": 1, "disagree": 0}, "mean_difference": -0.215, "mean_absolute_difference_as_percent_of_the_mean_size": 18.8, "mean_absolute_difference_in_changes_between_members_as_percent_of_their_mean_size": 4.2}, "rev-vdW-DF2 against r²SCAN+rVV10": {"on_each_member's_sign": {"agree": 2, "disagree": 0}, "on_each_pair's_order": {"agree": 1, "disagree": 0}, "mean_difference": 0.16, "mean_absolute_difference_as_percent_of_the_mean_size": 14.0, "mean_absolute_difference_in_changes_between_members_as_percent_of_their_mean_size": 14.1}, "RPBE against r²SCAN+rVV10": {"on_each_member's_sign": {"agree": 2, "disagree": 0}, "on_each_pair's_order": {"agree": 1, "disagree": 0}, "mean_difference": 0.91, "mean_absolute_difference_as_percent_of_the_mean_size": 79.5, "mean_absolute_difference_in_changes_between_members_as_percent_of_their_mean_size": 59.2}}}, {"quantity": "the adsorption energy, in eV", "methods_and_checks": ["Plane-wave PAW DFT on slabs in the DFT code, with no zero-point terms. A learned potential proposed the structures, r²SCAN+rVV10 converged them, and any other method is a single point on those. This sort of step missed our check against measurements. Against 3 measured activation energies of hydrides' and HCl's sticking on Si(001) and Ge(001), with zero-point terms added and the lowest of our mechanisms for each, r²SCAN+rVV10 was off by 0.33 eV on average (98% of their mean size), and too low in each. On the same structures the error was 0.26 eV (77%) in HSE06-D3(BJ), 0.21 eV (62%) in rev-vdW-DF2, 0.19 eV (57%) in RPBE. An apparent activation energy of sticking is only a rough measure of the saddle's energy from the gas. RPBE has no dispersion term, so can put a state that dispersion binds, as it does a large adsorbed molecule, far too high. The methods' agreement is therefore also counted without it."], "members": [{"member": "at the two atoms of the upper terrace's last dimer (bare Si and bare Si)", "note": "Its own record lists a doubt. In one of its states a bare dimer is flat, and the methods disagree on what that costs.", "r²SCAN+rVV10": -1.64, "HSE06-D3(BJ)": -1.91, "rev-vdW-DF2": -1.44, "RPBE": -0.72}, {"member": "at two neighbouring rebonded atoms at a step's foot (bare Si and bare Si)", "note": "Its own record lists a doubt.", "r²SCAN+rVV10": -1.71, "HSE06-D3(BJ)": -1.98, "rev-vdW-DF2": -1.5, "RPBE": -0.6}], "agreement": {"margin": 0.03, "all methods but RPBE": {"on_each_member's_sign": {"agree": 2, "disagree": 0}, "on_each_pair's_order": {"agree": 1, "disagree": 0}}, "all methods": {"on_each_member's_sign": {"agree": 2, "disagree": 0}, "on_each_pair's_order": {"agree": 0, "disagree": 1}}, "HSE06-D3(BJ) against r²SCAN+rVV10": {"on_each_member's_sign": {"agree": 2, "disagree": 0}, "on_each_pair's_order": {"agree": 1, "disagree": 0}, "mean_difference": -0.27, "mean_absolute_difference_as_percent_of_the_mean_size": 16.1, "mean_absolute_difference_in_changes_between_members_as_percent_of_their_mean_size": 0.0}, "rev-vdW-DF2 against r²SCAN+rVV10": {"on_each_member's_sign": {"agree": 2, "disagree": 0}, "on_each_pair's_order": {"agree": 1, "disagree": 0}, "mean_difference": 0.205, "mean_absolute_difference_as_percent_of_the_mean_size": 12.2, "mean_absolute_difference_in_changes_between_members_as_percent_of_their_mean_size": 14.3}, "RPBE against r²SCAN+rVV10": {"on_each_member's_sign": {"agree": 2, "disagree": 0}, "on_each_pair's_order": {"agree": 0, "disagree": 1}, "mean_difference": 1.01, "mean_absolute_difference_as_percent_of_the_mean_size": 60.6, "mean_absolute_difference_in_changes_between_members_as_percent_of_their_mean_size": 271.4}}}, {"quantity": "the reaction energy, in eV", "methods_and_checks": ["Plane-wave PAW DFT on slabs in the DFT code, with no zero-point terms. A learned potential proposed the structures, r²SCAN+rVV10 converged them, and any other method is a single point on those. This sort of step missed our check against measurements. Against 3 measured activation energies of hydrides' and HCl's sticking on Si(001) and Ge(001), with zero-point terms added and the lowest of our mechanisms for each, r²SCAN+rVV10 was off by 0.33 eV on average (98% of their mean size), and too low in each. On the same structures the error was 0.26 eV (77%) in HSE06-D3(BJ), 0.21 eV (62%) in rev-vdW-DF2, 0.19 eV (57%) in RPBE. An apparent activation energy of sticking is only a rough measure of the saddle's energy from the gas. RPBE has no dispersion term, so can put a state that dispersion binds, as it does a large adsorbed molecule, far too high. The methods' agreement is therefore also counted without it."], "members": [{"member": "at the two atoms of the upper terrace's last dimer (bare Si and bare Si)", "note": "Its own record lists a doubt. In one of its states a bare dimer is flat, and the methods disagree on what that costs.", "r²SCAN+rVV10": -2.59, "HSE06-D3(BJ)": -2.76, "rev-vdW-DF2": -2.37, "RPBE": -1.65}, {"member": "at two neighbouring rebonded atoms at a step's foot (bare Si and bare Si)", "note": "Its own record lists a doubt.", "r²SCAN+rVV10": -2.99, "HSE06-D3(BJ)": -3.12, "rev-vdW-DF2": -2.69, "RPBE": -1.71}], "agreement": {"margin": 0.03, "all methods but RPBE": {"on_each_member's_sign": {"agree": 2, "disagree": 0}, "on_each_pair's_order": {"agree": 1, "disagree": 0}}, "all methods": {"on_each_member's_sign": {"agree": 2, "disagree": 0}, "on_each_pair's_order": {"agree": 1, "disagree": 0}}, "HSE06-D3(BJ) against r²SCAN+rVV10": {"on_each_member's_sign": {"agree": 2, "disagree": 0}, "on_each_pair's_order": {"agree": 1, "disagree": 0}, "mean_difference": -0.15, "mean_absolute_difference_as_percent_of_the_mean_size": 5.4, "mean_absolute_difference_in_changes_between_members_as_percent_of_their_mean_size": 10.0}, "rev-vdW-DF2 against r²SCAN+rVV10": {"on_each_member's_sign": {"agree": 2, "disagree": 0}, "on_each_pair's_order": {"agree": 1, "disagree": 0}, "mean_difference": 0.26, "mean_absolute_difference_as_percent_of_the_mean_size": 9.3, "mean_absolute_difference_in_changes_between_members_as_percent_of_their_mean_size": 20.0}, "RPBE against r²SCAN+rVV10": {"on_each_member's_sign": {"agree": 2, "disagree": 0}, "on_each_pair's_order": {"agree": 1, "disagree": 0}, "mean_difference": 1.11, "mean_absolute_difference_as_percent_of_the_mean_size": 39.8, "mean_absolute_difference_in_changes_between_members_as_percent_of_their_mean_size": 85.0}}}]}